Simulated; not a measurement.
{"formula": "ZnGa2O4", "space_group": "Fd-3m", "property": "the optical frequencies, with the atoms that move in each", "method": {"name": "lattice dynamics at Γ, starting from the crystal as relaxed in revTPSS", "program": "VASP 6.6.1", "run_in": "revTPSS", "as_run": ["VASP calculated the vibrations at Γ from displacements in revTPSS, for the relaxed crystal."], "in_general": "The harmonic frequencies at the zone centre of the primitive cell are calculated in the ground state's own method and magnetic order, for a metal or an insulator. They leave out the longitudinal shift, anharmonicity and the rest of the zone, so they can't show that a crystal is stable. Against 15 or more crystals' measurements, r²SCAN's and HSE06's highest frequency was typically 2 or 3% off, more if soft. Our DFT code gives the force constants, or VASP the forces on displaced atoms, from which our own scripts take them. The scripts impose the crystal's symmetry and the acoustic sum rule, and find the modes."}, "notes": ["VASP calculated the vibrations at Γ from displacements in revTPSS, for the relaxed crystal."], "values": {"lowest_optical_vibration_at_Γ_in_cm⁻¹": 126, "highest_vibration_at_Γ_without_the_longitudinal_shift_in_cm⁻¹": 681}, "structure": {"origin_choice": 2, "cell": {"a": 8.391}, "sites": [["Zn", "8a", 0.125, 0.125, 0.125], ["Ga", "16d", 0.5, 0.5, 0.5], ["O", "32e", 0.2615, 0.2615, 0.2615]], "relaxed_in": "revTPSS", "starting_structure": "a calculated one from the Materials Project"}, "notes_on_the_results": {"notes": ["Optical vibrations at Γ in cm⁻¹, each with the element that has the largest share of its kinetic energy: 126 (×3, 92% Ga), 163 (×3, 53% Zn), 175 (×3, 94% Zn), 209 (×2, 99% Ga), 322 (×3, 71% Ga), 325 (×3, 100% O), 355 (×2, 100% O), 387 (×3, 68% O), 389 (99% Ga), 413 (×3, 92% O), 454 (×3, 95% O), 531 (×2, 99% O), 546 (×3, 90% O), 581 (×3, 99% O), 669 (99% O), 681 (100% O). In a polar crystal these are the transverse frequencies.", "Each element's frequency in cm⁻¹, if one of its atoms moved in every primitive cell, all in step, with the other atoms held, as a root mean square over sites and directions: Zn 204, Ga 258 and O 468. The root mean square of all the frequencies at Γ, with the three acoustic ones as zero, is 387 cm⁻¹."]}, "run_times": {"this_calculation": ["VASP, revTPSS forces in one displaced cell for Γ phonons, 6 runs (14 atoms, 5×5×5 k-mesh): 1.8 to 2.4 min each on 16 vCPUs (AMD EPYC), summing to 12 min."]}}